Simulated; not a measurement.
{"formula": "C9H14EuN3O10S3", "space_group": "P-1", "property": "Bader charges", "method": {"name": "r²SCAN+rVV10, with Bader's analysis of the density", "program": "our DFT code", "known_error": "In our tests on over 100 crystals, our DFT code's and VASP's mean charges of an element differed by 0.01 e in the median, and by about 0.3 e at most, in perchlorates, where our DFT code's match a calculation with all the electrons."}, "notes": ["Sites are numbered by element in the order of the structure's list, and are given only where an element's atoms differ by 0.05 e or more.", "A Bader charge is not an oxidation state: in a salt it's usually smaller, and in an alloy it also counts how the atoms share the space.", "Our own script averages the atoms' charges, and gives any maximum of the density on a bond between two like atoms of a non-metal or metalloid to those atoms.", "The remaining notes are on the crystal's structure and ground state.", "r²SCAN puts Eu's filled 4f levels too high, which narrows the gap of a compound of divalent Eu or closes it, and its volume can be 5% too small. It also binds trivalent Eu too weakly, by about 0.6 eV for each Eu atom beyond its usual error, in our test against measurement.", "Beside the open 4f shell of trivalent Ce, Eu or Yb, the gap in r²SCAN+rVV10 usually opens at the 4f levels, and was 4 to 8 times too narrow in our tests on five oxides.", "r²SCAN+rVV10 can choose the wrong magnetic order, or give one to a crystal that really has none."], "caution": "The crystal's structure or ground state is in some doubt; see the notes after the results.", "structure": {"cell": {"a": 8.22, "b": 8.927, "c": 11.537, "alpha": 99.3, "beta": 101.22, "gamma": 94.54}, "sites": [["N", "2i", 0.1099, 0.0525, 0.3215], ["N", "2i", 0.1163, 0.8862, 0.5865], ["N", "2i", 0.1277, 0.131, 0.7061], ["H", "2i", -0.0062, 0.41, 0.7205], ["H", "2i", 0.0003, 0.8101, 0.9849], ["H", "2i", 0.0735, 0.2425, 0.1502], ["H", "2i", 0.0884, 0.5232, 0.155], ["H", "2i", 0.2164, 0.7418, 0.4923], ["H", "2i", 0.2114, 0.0775, 0.0973], ["H", "2i", 0.2033, 0.8447, 0.8775], ["H", "2i", 0.3611, 0.2136, 0.4334], ["H", "2i", 0.373, -0.0103, 0.1058], ["H", "2i", 0.3519, 0.3206, 0.6755], ["H", "2i", 0.3441, 0.6484, 0.5493], ["H", "2i", 0.3511, 0.963, 0.8694], ["H", "2i", 0.4057, 0.4072, 0.5014], ["H", "2i", 0.439, 0.7053, 0.3316], ["Eu", "2i", 0.4861, 0.3286, 0.0912], ["C", "2i", -0.0106, 0.393, 0.8114], ["C", "2i", 0.0243, 0.9146, 0.2799], ["C", "2i", 0.0322, 0.1482, 0.3871], ["C", "2i", 0.1642, 0.4272, 0.8902], ["C", "2i", 0.1929, 0.0245, 0.6398], ["C", "2i", 0.3281, 0.3283, 0.4254], ["C", "2i", 0.3704, 0.3625, 0.3104], ["C", "2i", 0.4522, 0.2508, 0.6997], ["C", "2i", 0.4925, 0.2671, 0.8344], ["O", "2i", 0.0003, 0.8397, 0.9074], ["O", "2i", 0.2152, 0.344, 0.9641], ["O", "2i", 0.2435, 0.5463, 0.874], ["O", "2i", 0.2622, 0.3642, 0.2179], ["O", "2i", 0.287, 0.6635, 0.4702], ["O", "2i", 0.329, 0.0852, 0.0934], ["O", "2i", 0.316, 0.8544, 0.8602], ["O", "2i", 0.466, 0.5983, 0.106], ["O", "2i", 0.4842, 0.1558, 0.8881], ["O", "2i", 0.4747, 0.6184, 0.6902], ["S", "2i", 0.1171, 0.3369, 0.4431], ["S", "2i", 0.1266, 0.7881, 0.1951], ["S", "2i", 0.3953, 0.059, 0.6187]], "relaxed_in": "r²SCAN+rVV10", "starting_structure": "a measured one from the Crystallography Open Database"}, "values": {"mean_charges_e": {"N": -1.27, "H": 0.41, "Eu": 2.22, "C": 0.88, "O": -1.26, "S": 0.2}, "charges_of_unlike_sites_e": {"H1": 0.12, "H2": 0.59, "H3": 0.63, "H4": 0.13, "H5": 0.6, "H6": 0.63, "H7": 0.64, "H8": 0.13, "H9": 0.64, "H10": 0.12, "H11": 0.61, "H12": 0.63, "H13": 0.09, "H14": 0.16, "C1": -0.14, "C2": 1.06, "C3": 1.01, "C4": 1.77, "C5": 1.03, "C6": -0.13, "C7": 1.72, "C8": -0.15, "C9": 1.72, "O1": -1.22, "O2": -1.28, "O3": -1.26, "O4": -1.28, "O5": -1.24, "O6": -1.26, "O7": -1.26, "O8": -1.29, "O9": -1.29, "O10": -1.26, "S1": 0.24, "S2": 0.15, "S3": 0.22}, "mean_basin_volumes_Å3": {"N": 14.7, "H": 3.4, "Eu": 14.5, "C": 6.6, "O": 16.3, "S": 24.9}}, "ground_state": {"method": "r²SCAN+rVV10", "program": "our DFT code", "energy_above_hull_meV_per_atom": 143, "magnetic_order": "ferromagnetic", "kind_of_order_is_decided_in_this_method": false}, "notes_on_the_results": {"notes": ["The remaining notes are on the crystal's structure and ground state.", "Its Eu has a moment of about 6 μB, which marks it as trivalent, or nearly so. The real trivalent ion has no moment in its ground state, since its orbital moment, which is left out here, cancels its spin. r²SCAN+rVV10 also puts its one empty majority-spin 4f level at or just above the Fermi level, which closes any real gap or makes it far too narrow.", "The magnetic order is undecided, since the lowest states are too close to rank with confidence."]}, "run_times": {"this_property": ["Our DFT code, r²SCAN+rVV10 single point with Bader charges (80 atoms, 60 k-points, spin-polarised): 10 min on 16 vCPUs (AMD EPYC)."]}}